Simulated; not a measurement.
{"formula": "Ba3NiZn3", "space_group": "C2/m", "property": "electric field gradients and quadrupole couplings", "method": {"name": "r²SCAN", "program": "our DFT code", "known_error": "In our tests on 74 crystals, 83 quadrupole couplings of various elements lay typically 10% from the measured ones, and within 25% four times in five, though small ones can be far off."}, "notes": ["The gradients are for atoms at rest. Vzz is the tensor's principal value of largest size. A coupling is the size of eQVzz/h, for the isotope's tabulated quadrupole moment Q (Stone, IAEA, INDC(NDS)-0833, 2021). A site's number counts its element's sites in the structure's order.", "The gradient at Ni is less sure than the known error says. In our repeats of gradients over 0.3 × 10²¹ V/m² that passed our other checks, our DFT code's and VASP's sizes differed by over a quarter at 17 of 48 sites of Ni and 12 of 44 of Ir, against 4% of all others."], "caution": "Some of these results are doubtful; see the notes after them.", "structure": {"cell": {"a": 12.285, "b": 4.354, "c": 16.489, "beta": 107.88}, "sites": [["Ba", "4i", 0.0188, 0, 0.3952], ["Ba", "4i", 0.1013, 0, 0.9191], ["Ba", "4i", 0.2509, 0, 0.2467], ["Ni", "4i", 0.2846, 0, 0.6106], ["Zn", "4i", 0.2949, 0, 0.4622], ["Zn", "4i", 0.3974, 0, 0.9147], ["Zn", "4i", 0.4431, 0, 0.7519]], "relaxed_in": "r²SCAN", "starting_structure": "a guess, made by putting other elements into a known structure and scaling its cell"}, "values": {"sites": {"Ba1": {"Vzz_1e21_V_per_m2": 6.07, "asymmetry": 0.42, "isotope": "137Ba", "quadrupole_coupling_size_MHz": 34.6, "highest_NQR_line_MHz": 17.8}, "Ba2": {"Vzz_1e21_V_per_m2": -5.08, "asymmetry": 0.24, "isotope": "137Ba", "quadrupole_coupling_size_MHz": 29.0, "highest_NQR_line_MHz": 14.6}, "Ba3": {"Vzz_1e21_V_per_m2": -6.96, "asymmetry": 0.46, "isotope": "137Ba", "quadrupole_coupling_size_MHz": 39.7, "highest_NQR_line_MHz": 20.6}, "Ni": {"Vzz_1e21_V_per_m2": -1.98, "asymmetry": 0.73, "isotope": "61Ni", "quadrupole_coupling_size_MHz": 7.74, "highest_NQR_line_MHz": 4.2}, "Zn1": {"Vzz_1e21_V_per_m2": 4.38, "asymmetry": 0.29, "Vzz_axis": "at 85° to its shortest bond (to Ni)", "isotope": "67Zn", "quadrupole_coupling_size_MHz": 12.9, "highest_NQR_line_MHz": 3.81}, "Zn2": {"Vzz_1e21_V_per_m2": -4.47, "asymmetry": 0.77, "Vzz_axis": "at 30° to its shortest bond (to Zn)", "isotope": "67Zn", "quadrupole_coupling_size_MHz": 13.2, "highest_NQR_line_MHz": 3.63}, "Zn3": {"Vzz_1e21_V_per_m2": -6.54, "asymmetry": 0.82, "Vzz_axis": "at 15° to its shortest bond (to Ni)", "isotope": "67Zn", "quadrupole_coupling_size_MHz": 19.3, "highest_NQR_line_MHz": 5.26}}}, "ground_state": {"method": "r²SCAN", "program": "our DFT code", "energy_above_hull_meV_per_atom": 67, "magnetic_order": "none"}, "notes_on_the_results": {"notes": ["At Ba1, Ba2, Ba3 and Ni, a coarser mesh of k-points may change the gradient by up to a quarter, or by 0.04 × 10²¹ V/m² where it is small.", "Where the asymmetry is near 1, Vzz's sign and axis say little."]}, "run_times": {"this_property": ["Our DFT code, r²SCAN single point with electric field gradients, 2 runs (14 atoms): 23 s (225 k-points) and 40 s (480 k-points) on 16 vCPUs (AMD EPYC)."]}}